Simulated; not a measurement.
{"formula": "La6C3F2", "space_group": "C2/m", "property": "orbital make-up of the electronic states", "method": {"name": "r²SCAN, with Löwdin's projections of the states", "program": "our DFT code", "known_error": "In our tests on 61 crystals, our DFT code and VASP agreed within 0.05 eV on a centre and 1 point on a share nine times in ten, but another choice of orbitals often changes a share by 10 to 60% of itself, and typically moves a centre by 0.1 eV, or by 0.3 for an early metal's d and 0.7 for a metal's p."}, "notes": ["Our DFT code projects the states on free atoms' orbitals, made orthogonal by Löwdin's method, and our own script averages over energy, so counts and shares are approximate.", "A shell's centre is the mean energy of the middle 80% of its filled states, over all its element's atoms, and its marks are the means around their 10% and 90% points. Its count includes its share of the bonds, so a formally empty shell has one too.", "What a shell has below the lowest energy that is counted, as in the 2s bands of N, O and F, is left out, so its count can be short.", "Energies are from the Fermi level, and states are counted down to −12 eV. A shell may have gaps between its marks, so its centre is a mean and needn't be a level. Weight in a distant band can pull a mark far out, and the centre too.", "Densities of states are of both spins, and are converged to about 5%, except beside narrow peaks and in dips. Those at the Fermi level are averaged over about 0.1 eV, so beside a steep edge they take in its tail.", "The rest of the states lies in shells that aren't named, such as most elements' outer s, or in no orbital, as between the atoms. Most metals' empty p shells aren't projected on, so their neighbours' counts and shares take in part of that weight.", "The d shell of La is wide enough to take in part of the neighbours' states, so its weight in the filled states and at the Fermi level can be too high.", "The f shell of La is empty in the free atom, so its count is mixed in from other states, and its weight in the filled states and at the Fermi level depends much on the projection."], "caution": "The crystal's structure or ground state is in some doubt; see the notes after the results.", "structure": {"cell": {"a": 6.582, "b": 11.386, "c": 6.735, "beta": 109.07}, "sites": [["La", "4i", 0.2528, 0, 0.7759], ["La", "8j", 0.2401, 0.1693, 0.2276], ["C", "2a", 0, 0, 0], ["C", "4g", 0, 0.331, 0], ["F", "4h", 0, 0.166, 0.5]], "relaxed_in": "r²SCAN", "starting_structure": "a calculated one from the Alexandria database"}, "values": {"filled_shells": {"La 5d": {"electrons_per_atom": 1.9, "centre_eV": -2.05, "lower_mark_eV": -7.9, "upper_mark_eV": -0.3}, "La 4f": {"electrons_per_atom": 0.2, "centre_eV": -2.02, "lower_mark_eV": -7.4, "upper_mark_eV": -0.3}, "C 2p": {"electrons_per_atom": 3.0, "centre_eV": -1.7, "lower_mark_eV": -2.4, "upper_mark_eV": -1.2}, "F 2p": {"electrons_per_atom": 5.5, "centre_eV": -7.65, "lower_mark_eV": -7.8, "upper_mark_eV": -7.5}}, "states_at_the_fermi_level_per_eV_per_atom": 0.44, "mean_states_per_eV_per_atom_in_ranges_from_the_fermi_level": {"−1.5 to 0 eV": 0.53, "−0.3 to 0 eV": 0.42, "0 to 0.3 eV": 0.47, "0 to 1.5 eV": 0.6}, "shares_at_the_fermi_level_percent": {"La 5d": 82, "La 4f": 7, "C 2p": 4, "F 2p": 1, "the rest": 5}, "states_at_the_fermi_level_per_eV_per_atom_of_its_element": {"La 5d": 0.66, "La 4f": 0.06, "C 2p": 0.066, "F 2p": 0.022}}, "ground_state": {"method": "r²SCAN", "program": "our DFT code", "energy_above_hull_meV_per_atom": 11, "magnetic_order": "ferromagnetic", "kind_of_order_is_decided_in_this_method": false}, "notes_on_the_results": {"notes": ["Within 1.5 eV of the Fermi level the density of states, per eV and atom and averaged over about 0.1 eV, is highest (1.88) at the lower end of that range. Within 1.5 eV of the Fermi level it is lowest (0.069) at −1.05 eV.", "The remaining notes are on the crystal's structure and ground state.", "The magnetic order is undecided, since a rougher run with opposed spins, which are slight within the atomic spheres, ended near or below parallel spins and wasn't followed up. DFT often gives a metal weak moments that the real one lacks, so this one's may not be real."]}, "run_times": {"this_property": ["Our DFT code, r²SCAN single point with density of states (11 atoms, 294 k-points, 1,584-point k-mesh for the density of states, spin-polarised): 1.8 min on 16 vCPUs (AMD EPYC)."]}}